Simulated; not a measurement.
{"formula": "Hf3Ge2", "space_group": "P4/mbm", "property": "relaxed structure and ground state", "method": {"name": "LAK", "program": "VASP 6.6.1", "in_general": "The crystal is relaxed with density functional theory in VASP, a plane-wave PAW code, using LAK, a meta-GGA functional, with spin. DFT starts from a learned potential's guess (PET-MAD or PET-OMat) where that lies near the starting structure, and from the starting structure too where the guess goes far. A few collinear magnetic orders are tried wherever a moment survives, and the relaxation keeps the starting symmetry unless such an order lowers it. All this is at 0 K, for perfectly ordered crystals, without zero-point energy, spin–orbit coupling, a Hubbard U or long-range dispersion forces. VASP gives the energies, forces and stresses, and our own optimiser moves the atoms and the cell, with the stress corrected for the finite cutoff."}, "structure": {"cell": {"a": 7.178, "c": 3.745}, "sites": [["Hf", "2a", 0, 0, 0], ["Hf", "4h", 0.1694, 0.6694, 0.5], ["Ge", "4g", 0.3692, 0.8692, 0]], "relaxed_in": "LAK", "starting_structure": "a calculated one from the Materials Project", "before_relaxation": {"space_group": "P4/mbm", "cell": {"a": 7.1, "c": 3.701}, "sites": [["Hf", "2a", 0, 0, 0], ["Hf", "4h", 0.17, 0.67, 0.5], ["Ge", "4g", 0.3695, 0.8695, 0]]}}, "values": {"volume_Å3_per_atom": 19.29, "density_g_per_cm3": 11.72, "formation_energy_eV_per_atom": -0.677, "band_gap_eV": 0.0, "magnetic_order": "none"}, "notes_on_the_results": {"notes": ["Relaxed Hf₃Ge₂: space group P4/mbm, 10 atoms in the primitive cell, 19.29 Å³ per atom, 11.72 g/cm³", "Neighbours: Hf1 has 4 Ge at 2.81 Å and 10 Hf (8 at 3.26 and 2 at 3.75 Å). Hf2 has 6 Ge (2 at 2.76 and 4 at 2.87 Å) and 11 Hf at 3.26 to 3.77 Å. Ge has 1 Ge at 2.65 Å and 8 Hf (2 at 2.76, 2 at 2.81 and 4 at 2.87 Å).", "Formation energy: −0.677 eV per atom, from hcp Hf (space group P6_3/mmc) and Ge (space group Fd-3m).", "Magnetism: no moments. No lower state came from starting with parallel spins. The first, coarse run had moments, which died in the relaxation.", "Band gap (LAK): none, so it is a metal. The density of states at the Fermi level, averaged over about 0.1 eV, is 0.56 per eV per atom."]}, "run_times": {"this_calculation": ["VASP, LAK single point, 4 runs (10 atoms): from 2.6 min (160 k-points, light settings) to 84 min (160 k-points, spin-polarised, light settings) on 4 vCPUs (AMD EPYC), summing to 2.3 h.", "The learned potential PET-OMat, finite-difference Hessian to precondition DFT's relaxation, 2 runs (10 atoms): 8 to 9 s each on 4 vCPUs (AMD EPYC).", "VASP, LAK relaxation, 2 runs (10 atoms, 108 k-points, spin-polarised): 22 min (4 steps) and 60 min (3 steps) on 16 vCPUs (Intel Xeon).", "VASP, LAK single point with band energies (10 atoms, 224 k-points, bands at 74 k-points): 7.8 min on 16 vCPUs (AMD EPYC).", "Together these used 33 vCPU-hours."]}}